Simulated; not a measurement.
{"formula": "Ta5Tc3", "space_group": "P4/mmm", "property": "electric field gradients and quadrupole couplings", "method": {"name": "r²SCAN", "program": "our DFT code", "known_error": "In our tests on 74 crystals, 83 quadrupole couplings of various elements lay typically 10% from the measured ones, and within 25% four times in five, though small ones can be far off."}, "notes": ["The gradients are for atoms at rest. Vzz is the tensor's principal value of largest size. A coupling is the size of eQVzz/h, for the isotope's tabulated quadrupole moment Q (Stone, IAEA, INDC(NDS)-0833, 2021). A site's number counts its element's sites in the structure's order.", "Spin–orbit coupling is left out, which can move the gradients at and beside Ta. In our tests it moved some heavy elements' by next to nothing, and Bi's in Bi₂Se₃ by over half."], "structure": {"cell": {"a": 3.182, "c": 13.005}, "sites": [["Ta", "1a", 0, 0, 0], ["Ta", "2g", 0, 0, 0.2422], ["Ta", "2h", 0.5, 0.5, 0.3794], ["Tc", "1b", 0, 0, 0.5], ["Tc", "2h", 0.5, 0.5, 0.122]], "relaxed_in": "r²SCAN", "starting_structure": "a calculated one from the Alexandria database"}, "values": {"sites": {"Ta1": {"Vzz_1e21_V_per_m2": -2.48, "asymmetry": 0.0, "Vzz_axis": "along c", "isotope": "181Ta", "quadrupole_coupling_size_MHz": 190, "highest_NQR_line_MHz": 40.8}, "Ta2": {"Vzz_1e21_V_per_m2": 4.95, "asymmetry": 0.0, "Vzz_axis": "along c", "isotope": "181Ta", "quadrupole_coupling_size_MHz": 379, "highest_NQR_line_MHz": 81.3}, "Ta3": {"Vzz_1e21_V_per_m2": 3.86, "asymmetry": 0.0, "Vzz_axis": "along c", "isotope": "181Ta", "quadrupole_coupling_size_MHz": 296, "highest_NQR_line_MHz": 63.4}, "Tc1": {"Vzz_1e21_V_per_m2": -0.8, "asymmetry": 0.0, "isotope": "99Tc", "quadrupole_coupling_size_MHz": 2.49, "highest_NQR_line_MHz": 0.414}, "Tc2": {"Vzz_1e21_V_per_m2": -0.8, "asymmetry": 0.0, "isotope": "99Tc", "quadrupole_coupling_size_MHz": 2.49, "highest_NQR_line_MHz": 0.415}}}, "ground_state": {"method": "r²SCAN", "program": "our DFT code", "energy_above_hull_meV_per_atom": 0, "magnetic_order": "none"}, "repeats": [{"of": "a calculation of field gradients", "report": ["Electric field gradients at Ta, by VASP in r²SCAN, for the crystal at rest. Vzz is the tensor's principal value of largest size, in 10²¹ V/m², and η its asymmetry. C_Q is the size of eQVzz/h, for ¹⁸¹Ta, which has spin 7/2 and Q = +3170 mb. Every atom is held where it was in our DFT code's calculation of the field gradients.", "Ta1: Vzz = −2.28 along c and η = 0, so ¹⁸¹Ta has C_Q = 175 MHz and its highest NQR line at 37.5 MHz.", "Ta2: Vzz = +5.27 along c and η = 0, so ¹⁸¹Ta has C_Q = 404 MHz and its highest NQR line at 86.5 MHz.", "Ta3: Vzz = +4.21 along c and η = 0, so ¹⁸¹Ta has C_Q = 322 MHz and its highest NQR line at 69.1 MHz.", "Of these sites Ta2 counts, since its gradient is the largest.", "Vzz at other sites: Tc1 −0.83, Tc2 −0.80.", "Spin–orbit coupling is left out, which can move the gradients at and beside Ta.", "In our tests in r²SCAN, gradients of over 10²¹ V/m² differed between the two codes by 2.5% in the median, and by 14% or more at one site in ten.", "The number of sites follows from the structure, which the repeat holds, so it isn't checked."]}], "notes_on_the_results": {"notes": ["By Löwdin's projections, Ta1's d orbitals hold 3.92 electrons, and dxy + dx²−y² − (dxz + dyz)/2 − dz² is −0.03, with z along the axis of Vzz; Ta2's d orbitals hold 4.04 electrons, and dxy + dx²−y² − (dxz + dyz)/2 − dz² is −0.02, with z along the axis of Vzz; Ta3's d orbitals hold 4.02 electrons, and dxy + dx²−y² − (dxz + dyz)/2 − dz² is −0.03, with z along the axis of Vzz. These counts move charge from anions to cations, so they compare only between sites with like neighbours, and to about 0.03 electron. A positive imbalance makes Vzz more positive, but uneven p orbitals, which aren't counted, often outweigh it.", "At Tc1 and Tc2, a coarser mesh of k-points may change the gradient by up to a quarter, or by 0.04 × 10²¹ V/m² where it is small."]}, "run_times": {"this_property": ["Our DFT code, r²SCAN single point with electric field gradients (8 atoms, 3,240 k-points): 17 s on 16 vCPUs (Intel Xeon).", "Our DFT code, r²SCAN single point with electric field gradients (8 atoms, 1,452 k-points): 22 s on 4 vCPUs (Intel Xeon).", "Our DFT code, r²SCAN single point (8 atoms, 676 k-points): 31 s on 4 vCPUs (Intel Xeon).", "Together these used 8.1 vCPU-minutes."]}}